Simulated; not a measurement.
{"subject": "A step of wet etching: the Ge–Si bond of GeH₂(SiH₃)–SiH₃, attacked in water by H₂O₂ with HCl, as an oxidant, with 3 further water molecules", "context": "The cluster is a free molecule that stands for one site of SiGe, with no lattice to hold it. The etchant is met in the SC-2 clean. Clusters and etchants are crossed systematically, so this needn't be a workable etch, and one step's rate isn't a film's etch rate.", "cluster_smiles": "[SiH3][GeH2:1][SiH3:2]", "etchant_smiles": "[OH:3][OH:4].Cl", "numbered_atoms": "1 is the centre, 2 leaves it, and 3 or an atom like it attacks, and parts from 4. Protons on N, O, S and halogens are free to move, so the names are of the starting forms.", "total_charge": 0, "method": {"search": "A learned potential (OrbMol-v2), with a correction for the solvent that we fitted to DFT, searched at random for the complexes, intermediates and saddles, with protons passing directly or by way of the other molecules. It kept only paths on which the named etchant breaks the named bond, though a water may bind the centre too, and which leave the cluster's other bonds whole. So an attack by another of the molecules, on another bond or on a capping group may be faster. Most of that search ran on a quicker network that we taught to copy the potential, which then refined the lowest. A further search sought only a 1,2-shift, in which the oxidant's O binds one end of the bond, and the other end moves on to it as the oxidant splits. All structures are closed shells, so no path by way of radicals, or of the solid's own electrons and holes, was searched.", "structures_and_vibrations": "B3LYP-D4 in PySCF, in a C-PCM continuum of water with SMD's radii (but at least 2 Å for metals), then converged the lowest candidates, followed each saddle downhill to both its ends by relaxations in short steps, and gave the vibrations, by differences of its forces. Its basis is def2-SVP on H to F, and def2-TZVP on heavier atoms without the main groups' f functions, with diffuse functions on N, chalcogens and halogens. Every structure, vibration and energy here is from DFT or beyond. ", "energies": "Final energies are single points by PySCF, in the def2-TZVPD basis with density fitting, in SMD's continuum of water at 25 °C, with SMD18's radii for Br and I and at least 2 Å for each metal. Elements past Kr have def2's scalar-relativistic core potentials, and there is no other relativity, no spin–orbit coupling and no counterpoise correction. The second continuum is C-PCM, with 1.2 times the van der Waals radii (1.32 Å for H, and at least 2.4 Å for metals) and no surface tensions. The values in a vacuum are on the same structures. There most ions with two or more negative charges don't bind their last electrons, which only the basis holds in. CCSD(T) is a composite estimate of its basis limit in a vacuum, with ωB97M-V's solvation energy added: Hartree–Fock in quadruple zeta, MP2's correlation extrapolated from triple and quadruple zeta (both by PySCF), and Psi4's DLPNO-CCSD(T) less its local MP2 in triple zeta, with its normal cut-offs, but for a tight one on pairs and looser ones on triples. The bases are jun-cc-pV(n+d)Z for H, B to F and Al to Cl, cc-pwCVnZ for the d block, and aug-cc-pwCVnZ less its highest diffuse shell for the heavier p block, with core potentials from Cu on. The d block's outer cores and the heavier p block's d shells are correlated, and other cores are frozen. On 14 small reactions of ours, the local approximation was 0.014 eV (0.6% of their mean size) from canonical CCSD(T) on average, and at most 0.04 eV (3%), and bound every complex a little too weakly.", "charges_and_bond_orders": "Charges, Wiberg's bond orders (both in intrinsic atomic orbitals) and frontier levels are ωB97M-V's in SMD. Atoms are numbered by their lines in that point's own structure, and angles are in degrees.", "free_energies": "A free energy adds to each method's energy the zero-point and thermal terms of a rigid rotor and harmonic oscillator, with Grimme's free-rotor entropy for soft modes, at 1 mol/L. Each state is the lowest arrangement that was found for it, with no symmetry number or entropy of conformers, so values are for one bond. Changes of conformer and of hydrogen bonds, the moves of protons away from an intermediate's centre or within the reactants' and products' complexes, and a metal's uptake of water are all taken to be fast.", "barriers_and_rates": "The barrier is the largest rise in free energy along the path, from the separate reactants, their complex, or any intermediate that is reached before that rise's top. B3LYP-D4, with estimated thermal terms, judges which minima off the path are so reached. But where such a minimum seemed deep enough to raise the barrier, and its way in lay within about 30 kJ/mol of that top, ωB97M-V at 25 °C settles it for all methods. Every method's barrier is along the path that is lowest by ωB97M-V, which needn't be its own lowest. Rates are Eyring's, with no tunnelling or recrossing. The continuum is that of pure water at 25 °C at every temperature, which is a rough stand-in for a hot or concentrated bath, and its own entropy is counted in the energy. Bringing molecules together costs a gas's entropy here, so a barrier from the separate reactants probably grows too fast with temperature, by roughly 15 kJ/mol in 100 K, and these rates give no reliable activation energy."}, "known_errors": "These calculations missed their check against measurements, in every method. On 31 measured rates of molecules in water, ωB97M-V's barriers are 13 kJ/mol (17%) off on average, which is over a hundredfold in rate. It orders 49 of 53 clearly different pairs of molecules' rates rightly, but its differences are about as far off as the measured ones are large. Against 19 etch rates of Si, Ge and their compounds, each taken as one site's barrier, it's 27 kJ/mol (30%) off, and orders only 16 of 21 clear pairs rightly, so it doesn't predict selectivities. Its 22 activation energies are 30 kJ/mol (51%) too low on average. No molecule tested an oxidation, fluoride's attack on Si, or any bond of Si or Ge but Si–O, and nothing tested HfO₂, ZrO₂, a low-k film or any III–V compound but AlN. For bonds of Ge, ωB97M-V rightly makes SiGe slower than Si in TMAH, but with a barrier 40 kJ/mol (46%) too high. That of Ge in H₂O₂ is 57 (83%) too high, which wrongly makes it slower than Si there, though it really etches far faster. In our oxidations by peroxides, ωB97M-V is on average 14 kJ/mol (about 12% of the barrier) above CCSD(T) at 100 highest saddles whose O–O is over 1.7 Å, by up to 49, but on average level with it at 292 shorter ones. So a barrier with a long O–O is probably too high, and its choice between two mechanisms with unlike O–O lengths is unreliable. The products' complex is the lowest oxidised form that was found, which may lie further steps beyond the last saddle. In our own tests, three new searches in place of the one, with an earlier and less thorough way of following them up, moved 102 barriers by 4 kJ/mol (6%) on average, 13 of them by over 10, and by at most 26. Converging and vibrating the structures again in a triple-zeta basis on every atom moved 21 smaller cases' barriers by 1.2 kJ/mol (1.4%) on average, and by at most 4. The forces leave out the grid's response. Adding it, on a finer grid, moved 34 structures' free energies by 0.3 kJ/mol on average (0.4% of a typical barrier), and by at most 3.", "separate_reactants": {"about": "The zero of every level is the cluster alone at 1 mol/L, and the etchant together with its waters at 1 mol/L, each in the continuum. That leaves out the coming together of Cl⁻, H₃O⁺ and H₂O₂ from a dilute bath, whose free energy is +42 kJ/mol by ωB97M-V at 1 mol/L, from three waters round each.", "cluster": {"centre": "Ge2", "centre's_charge": 0.05, "centre's_neighbours": [{"atoms": "Ge2–Si3", "group": "SiH₃, which leaves", "length_ang": 2.391, "bond_order": 1.0, "charge": 0.44}, {"atoms": "Ge2–Si1", "group": "SiH₃", "length_ang": 2.391, "bond_order": 1.0, "charge": 0.44, "angle_from_the_leaving_atom": 111}, {"atoms": "Ge2–H7", "group": "H", "length_ang": 1.545, "bond_order": 0.97, "charge": -0.07, "angle_from_the_leaving_atom": 109}, {"atoms": "Ge2–H8", "group": "H", "length_ang": 1.545, "bond_order": 0.97, "charge": -0.07, "angle_from_the_leaving_atom": 109}], "highest_filled_eV": -9.633, "lowest_empty_eV": 1.108}, "etchant_with_its_waters": {"molecules": "H₂O₂ + Cl⁻ + H₃O⁺ + 2 H₂O", "highest_filled_eV": -9.955}}, "mechanism": "oxidation in one step", "lowest_path_found": [{"point": "the reactants' complex", "molecules": "GeSi₂H₈ + H₂O₂ + Cl⁻ + H₃O⁺ + 2 H₂O", "free_energy_at_25_C_kJ_per_mol": {"ωB97M-V": 28.7, "PBE0-D3(BJ)": 30.1, "r²SCAN-D4": 30.7, "LC-ωPBE-D3(BJ)": 28.7, "ωB97M-V in C-PCM": 37.3}, "energy_without_thermal_terms_by_ωB97M-V_kJ_per_mol": -25.2, "centre": "Ge2", "centre's_charge": 0.05, "centre's_neighbours": [{"atoms": "Ge2–Si3", "group": "SiH₃, which leaves", "length_ang": 2.396, "bond_order": 1.0, "charge": 0.44}, {"atoms": "Ge2–Si1", "group": "SiH₃", "length_ang": 2.39, "bond_order": 1.0, "charge": 0.44, "angle_from_the_leaving_atom": 112}, {"atoms": "Ge2–H13", "group": "H", "length_ang": 1.549, "bond_order": 0.96, "charge": -0.08, "angle_from_the_leaving_atom": 109}, {"atoms": "Ge2–H14", "group": "H", "length_ang": 1.543, "bond_order": 0.96, "charge": -0.08, "angle_from_the_leaving_atom": 111}]}, {"point": "saddle 1", "what": "Between the two ends of its descents, Ge2–O4 forms, Si3–O4 forms, Ge2–Si3 breaks, O4–O5 breaks, H18 moves from O7 to O5 and H26 moves from O4 to O9.", "unstable_mode_per_cm": "441i", "that_mode_mostly_changes": ["O4–O5", "Ge2–O4", "Si3–O4"], "free_energy_at_25_C_kJ_per_mol": {"ωB97M-V": 131.9, "PBE0-D3(BJ)": 123.4, "r²SCAN-D4": 99.5, "LC-ωPBE-D3(BJ)": 147.9, "ωB97M-V in C-PCM": 139.0}, "energy_without_thermal_terms_by_ωB97M-V_kJ_per_mol": 81.9, "centre": "Ge2", "centre's_charge": 0.02, "centre's_neighbours": [{"atoms": "Ge2–Si3", "group": "SiH₃(O), which leaves", "length_ang": 2.47, "bond_order": 0.81, "charge": 0.61}, {"atoms": "Ge2–Si1", "group": "SiH₃", "length_ang": 2.394, "bond_order": 1.0, "charge": 0.42, "angle_from_the_leaving_atom": 106}, {"atoms": "Ge2–O4", "group": "O(O)(Si)", "length_ang": 2.727, "bond_order": 0.12, "charge": -0.5, "hydrogen_bonds_accepted": 1, "angle_from_the_leaving_atom": 43}, {"atoms": "Ge2–H13", "group": "H", "length_ang": 1.547, "bond_order": 0.95, "charge": -0.09, "angle_from_the_leaving_atom": 123}, {"atoms": "Ge2–H14", "group": "H", "length_ang": 1.55, "bond_order": 0.96, "charge": -0.08, "angle_from_the_leaving_atom": 104}], "other_changing_bonds": [{"atoms": "Si3–O4", "length_ang": 1.91, "bond_order": 0.36}, {"atoms": "O4–O5", "length_ang": 1.579, "bond_order": 0.83}, {"atoms": "O4–H26", "length_ang": 1.546, "bond_order": 0.18}, {"atoms": "O5–H18", "length_ang": 1.071, "bond_order": 0.57}, {"atoms": "O7–H18", "length_ang": 1.414, "bond_order": 0.26}, {"atoms": "O9–H26", "length_ang": 1.034, "bond_order": 0.65}]}, {"point": "the products' complex", "molecules": "GeSiH₅Cl + SiH₄O + 4 H₂O", "free_energy_at_25_C_kJ_per_mol": {"ωB97M-V": -424.5, "PBE0-D3(BJ)": -400.8, "r²SCAN-D4": -405.2, "LC-ωPBE-D3(BJ)": -419.1, "ωB97M-V in C-PCM": -425.1}, "energy_without_thermal_terms_by_ωB97M-V_kJ_per_mol": -470.5, "centre": "Ge2", "centre's_charge": 0.46, "centre's_neighbours": [{"atoms": "Ge2–Si3", "group": "SiH₃(O), which leaves", "length_ang": 3.808, "bond_order": 0, "charge": 1.01}, {"atoms": "Ge2–Si1", "group": "SiH₃", "length_ang": 2.389, "bond_order": 0.98, "charge": 0.44}, {"atoms": "Ge2–Cl6", "group": "Cl", "length_ang": 2.28, "bond_order": 0.74, "charge": -0.45, "hydrogen_bonds_accepted": 0}, {"atoms": "Ge2–H13", "group": "H", "length_ang": 1.534, "bond_order": 0.94, "charge": -0.07}, {"atoms": "Ge2–H14", "group": "H", "length_ang": 1.528, "bond_order": 0.94, "charge": -0.07}]}], "barrier": {"at_25_C_kJ_per_mol": {"ωB97M-V": 131.9, "PBE0-D3(BJ)": 123.4, "r²SCAN-D4": 99.5, "LC-ωPBE-D3(BJ)": 147.9, "ωB97M-V in C-PCM": 139.0}, "range_over_the_methods_kJ_per_mol": 48.4, "that_range_as_percent_of_ωB97M-V's_barrier": 37, "by_ωB97M-V_it_runs": "from the separate reactants to saddle 1", "its_parts_by_ωB97M-V_kJ_per_mol": {"energy_in_a_vacuum": 124.1, "the_continuum": -42.2, "zero_point_energy": -0.8, "thermal_enthalpy": 0.1, "minus_T_times_entropy": 50.6}, "the_same_rise_by_the_structures'_B3LYP-D4_kJ_per_mol": 123.4}, "rates": [{"celsius": 25, "barrier_by_ωB97M-V_kJ_per_mol": 131.9, "log10_of_the_rate_per_second_with_1_mol_per_L_of_etchant_with_its_parts_together": {"ωB97M-V": -10.3, "PBE0-D3(BJ)": -8.8, "r²SCAN-D4": -4.6, "LC-ωPBE-D3(BJ)": -13.1, "ωB97M-V in C-PCM": -11.6}}, {"celsius": 80, "barrier_by_ωB97M-V_kJ_per_mol": 141.7, "log10_of_the_rate_per_second_with_1_mol_per_L_of_etchant_with_its_parts_together": {"ωB97M-V": -8.1, "PBE0-D3(BJ)": -6.8, "r²SCAN-D4": -3.3, "LC-ωPBE-D3(BJ)": -10.5, "ωB97M-V in C-PCM": -9.1}}], "rival_saddles": [{"between_the_same_states_as": "saddle 1", "point": "saddle 2", "what": "Between the two ends of its descents, Ge2–O5 forms, Si3–O5 forms, Ge2–Si3 breaks, O4–O5 breaks and H19 moves from O5 to O8.", "unstable_mode_per_cm": "624i", "that_mode_mostly_changes": ["O4–O5", "Si3–O5", "Ge2–O5"], "free_energy_at_25_C_kJ_per_mol": {"ωB97M-V": 140.6, "PBE0-D3(BJ)": 123.4, "r²SCAN-D4": 88.6, "LC-ωPBE-D3(BJ)": 163.4, "ωB97M-V in C-PCM": 144.2}, "energy_without_thermal_terms_by_ωB97M-V_kJ_per_mol": 91.5, "centre": "Ge2", "centre's_charge": 0.1, "centre's_neighbours": [{"atoms": "Ge2–Si3", "group": "SiH₃(O), which leaves", "length_ang": 2.518, "bond_order": 0.76, "charge": 0.56}, {"atoms": "Ge2–Si1", "group": "SiH₃", "length_ang": 2.385, "bond_order": 0.99, "charge": 0.45, "angle_from_the_leaving_atom": 125}, {"atoms": "Ge2–O5", "group": "OH(O)(Si)", "length_ang": 2.667, "bond_order": 0.16, "charge": -0.39, "hydrogen_bonds_accepted": 0, "angle_from_the_leaving_atom": 49}, {"atoms": "Ge2–H13", "group": "H", "length_ang": 1.548, "bond_order": 0.95, "charge": -0.06, "angle_from_the_leaving_atom": 95}, {"atoms": "Ge2–H14", "group": "H", "length_ang": 1.544, "bond_order": 0.96, "charge": -0.07, "angle_from_the_leaving_atom": 103}], "other_changing_bonds": [{"atoms": "Si3–O5", "length_ang": 2.137, "bond_order": 0.27}, {"atoms": "O4–O5", "length_ang": 1.678, "bond_order": 0.72}, {"atoms": "O5–H19", "length_ang": 1.045, "bond_order": 0.64}, {"atoms": "O8–H19", "length_ang": 1.524, "bond_order": 0.2}]}], "net_reaction": {"about": "That bond's reaction with the neutral reagent, between separate molecules in the continuum with no explicit water, each at 1 mol/L but for water, which is pure. The path's own products may differ from these, as by taking up water. Against eight measured equilibria, ωB97M-V's net reactions are 28 kJ/mol (109%) too favourable for the four in which HF replaces a borate's OH, and 6 (47%) off on average for the rest.", "smiles": "OO + [SiH3][GeH2][SiH3] >> O + [SiH3][O][GeH2][SiH3]", "free_energy_at_25_C_kJ_per_mol": {"ωB97M-V": -418.4, "PBE0-D3(BJ)": -397.1, "r²SCAN-D4": -407.7, "LC-ωPBE-D3(BJ)": -411.7, "CCSD(T)": -424.4, "ωB97M-V in C-PCM": -416.4}, "energy_without_thermal_terms_by_ωB97M-V_kJ_per_mol": -433.1}, "starts_in_the_search": 17085, "doubts": ["Some of these results are doubtful; see the notes after them."], "series": ["Ge–SiH₃, with H or SiH₃ on the centre, in which what changes is the number of SiH₃ groups on the centre", "Ge(SiH₃)–SiH₃, with H or OH on the centre, in which what changes is the number of OH groups on the centre", "Ge(SiH₃)–SiH₃, with H or F on the centre, in which what changes is the number of F groups on the centre", "MH₂ with two M′H₃ groups, one of which leaves, in which what changes is the elements M and M′", "GeH₂(SiH₃)–SiH₃ with each etchant"], "structures_ang": {"the separate cluster": ["Si -1.481 -1.152 -0.720", "Ge -0.502 0.791 0.270", "Si 1.864 0.550 0.514", "H -1.223 -2.344 0.131", "H -2.951 -0.991 -0.875", "H -0.888 -1.396 -2.061", "H -0.806 2.025 -0.609", "H -1.141 1.042 1.655", "H 2.465 1.764 1.126", "H 2.170 -0.618 1.382", "H 2.494 0.328 -0.813"], "the reactants' complex": ["Si 2.194 -0.076 -2.521", "Ge 1.095 -1.755 -1.223", "Si 2.303 -2.273 0.781", "O -1.650 1.138 -1.475", "O -0.431 1.854 -1.235", "Cl 0.817 1.078 1.482", "O -1.516 -0.977 1.808", "O -2.953 0.880 0.813", "O -1.791 2.677 2.208", "H 3.424 -0.667 -3.116", "H 1.332 0.406 -3.632", "H 2.598 1.080 -1.684", "H 0.995 -3.035 -2.089", "H -0.355 -1.347 -0.893", "H 3.325 -1.238 1.074", "H 3.012 -3.570 0.598", "H 1.395 -2.409 1.947", "H -1.350 0.265 -1.798", "H -0.113 1.526 -0.347", "H -1.393 -1.708 1.181", "H -2.590 1.672 1.370", "H -0.675 -0.457 1.755", "H -2.535 0.989 -0.097", "H -2.471 0.056 1.215", "H -1.790 3.563 1.813", "H -0.878 2.325 2.065"], "saddle 1": ["Si 0.379 -3.246 -1.917", "Ge 1.754 -1.717 -0.691", "Si 1.402 0.491 -1.741", "O 0.728 0.703 0.034", "O 0.171 2.134 0.403", "Cl -1.301 -0.378 3.753", "O 0.301 2.113 2.884", "O -2.397 1.723 -0.124", "O -1.372 -0.536 0.823", "H 0.744 -4.667 -1.666", "H 0.499 -2.993 -3.378", "H -1.047 -3.063 -1.535", "H 1.535 -1.980 0.818", "H 3.241 -2.044 -0.984", "H 0.083 0.861 -2.334", "H 2.040 -0.086 -3.014", "H 2.326 1.645 -1.553", "H 0.232 2.128 1.472", "H -0.809 2.086 0.159", "H -3.041 2.263 0.362", "H -0.180 1.312 3.225", "H 1.221 2.008 3.178", "H -1.376 -0.518 1.851", "H -2.674 1.752 -1.056", "H -2.003 0.175 0.512", "H -0.457 -0.164 0.518"], "the products' complex": ["Si -1.205 -1.124 2.303", "Ge -0.593 1.057 1.541", "Si -2.585 -0.038 -1.515", "O 0.815 1.777 -2.100", "O -1.008 0.012 -1.001", "Cl -0.199 2.072 3.543", "O 2.584 -1.197 0.546", "O 0.519 -2.102 -0.948", "O 3.185 1.006 -0.950", "H -1.754 -1.966 1.215", "H 0.008 -1.764 2.870", "H -2.222 -0.961 3.371", "H -1.695 1.955 0.964", "H 0.762 1.241 0.857", "H -2.760 -1.102 -2.534", "H -3.495 -0.301 -0.373", "H -2.897 1.289 -2.094", "H 0.563 2.673 -1.829", "H -0.460 -0.837 -0.985", "H 0.129 1.191 -1.704", "H 2.817 -0.368 0.053", "H 2.255 -0.893 1.405", "H 0.108 -2.863 -0.510", "H 1.278 -1.834 -0.362", "H 3.509 1.744 -0.412", "H 2.340 1.332 -1.351"], "saddle 2": ["Si -1.766 -2.133 -1.249", "Ge 0.047 -2.755 0.170", "Si 0.847 -1.426 2.154", "O -0.888 1.360 1.048", "O -0.293 -0.194 0.831", "Cl 1.124 3.311 -1.894", "O -1.670 2.073 -1.257", "O 1.385 0.325 -1.043", "O 1.161 2.850 1.201", "H -1.390 -0.970 -2.091", "H -2.150 -3.263 -2.137", "H -2.934 -1.769 -0.408", "H -0.342 -4.007 0.995", "H 1.347 -3.059 -0.607", "H -0.190 -1.173 3.179", "H 1.895 -0.384 2.086", "H 1.598 -2.633 2.654", "H -1.258 1.599 0.100", "H 0.365 0.027 0.050", "H -0.027 1.938 1.165", "H -1.809 1.316 -1.850", "H -0.842 2.508 -1.583", "H 1.320 1.255 -1.374", "H 1.239 -0.237 -1.821", "H 1.961 2.350 1.432", "H 1.271 3.091 0.248"]}, "notes_on_the_results": {"doubts": ["By r²SCAN-D4, saddle 2 is lower than saddle 1, so its own lowest path would cross that one."]}, "run_times": ["search by a learned potential (OrbMol-v2) plus a model of solvation, 4 runs (26 atoms): 212 to 714 s each on 32 vCPUs (AMD EPYC, Intel Xeon).", "convergence of saddles, with the descents to their ends, by B3LYP-D4 in C-PCM water, in PySCF, 2 runs (26 atoms): 728 to 1,009 s each on 8 vCPUs (AMD EPYC).", "relaxation of the lowest candidates by B3LYP-D4 in C-PCM water, in PySCF, 3 runs (26 atoms): 189 to 515 s each on 8 vCPUs (AMD EPYC, Intel Xeon).", "vibrations by B3LYP-D4 in C-PCM water, in PySCF, 4 runs (26 atoms): 755 to 1,141 s each on 16 vCPUs (AMD EPYC, Intel Xeon).", "def2-TZVPD single points in PySCF, in four functionals in SMD water, and in ωB97M-V also in C-PCM and a vacuum, 10 runs (3 to 26 atoms): 18 to 1,030 s each on 4 vCPUs (AMD EPYC, Intel Xeon).", "search by a learned potential (OrbMol-v2) plus a model of solvation, 5 runs (11 to 15 atoms): 19 to 351 s each on 16 vCPUs (AMD EPYC, Intel Xeon).", "relaxation of the lowest candidates by B3LYP-D4 in C-PCM water, in PySCF, 6 runs (3 to 15 atoms): 17 to 277 s each on 4 vCPUs (AMD EPYC, Intel Xeon).", "vibrations by B3LYP-D4 in C-PCM water, in PySCF, 6 runs (3 to 15 atoms): 7 to 371 s each on 4 vCPUs (AMD EPYC, Intel Xeon).", "search by a learned potential (OrbMol-v2) plus a model of solvation, 2 runs (3 to 4 atoms): 10 to 60 s each on 4 vCPUs (AMD EPYC)."]}